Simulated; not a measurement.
{"formula": "SnAs2Se4", "space_group": "R-3m", "property": "electric field gradients and quadrupole couplings", "method": {"name": "r²SCAN+rVV10", "program": "dft", "known_error": "In our tests on 74 crystals, 83 quadrupole couplings of various elements lay typically 10% from the measured ones, and within 25% four times in five, though small ones can be far off."}, "notes": ["The gradients are for atoms at rest. Vzz is the tensor's principal value of largest size. A coupling is the size of eQVzz/h, for the isotope's tabulated quadrupole moment Q (Stone, IAEA, INDC(NDS)-0833, 2021). A site's number counts its element's sites in the structure's order.", "Spin–orbit coupling is left out, which can move the gradients at and beside Sn. In our tests it moved some heavy elements' by next to nothing, and Bi's in Bi₂Se₃ by over half."], "caution": "The crystal's structure or ground state is in some doubt; see the notes after the results.", "values": {"sites": {"Sn": {"Vzz_1e21_V_per_m2": -1.12, "asymmetry": 0.0}, "As": {"Vzz_1e21_V_per_m2": -1.63, "asymmetry": 0.0, "Vzz_axis": "along c", "isotope": "75As", "quadrupole_coupling_size_MHz": 12.2, "highest_NQR_line_MHz": 6.11}, "Se1": {"Vzz_1e21_V_per_m2": -10.2, "asymmetry": 0.0}, "Se2": {"Vzz_1e21_V_per_m2": 9.17, "asymmetry": 0.0}}}, "structure": {"cell": {"a": 3.888, "c": 38.449}, "sites": [["Sn", "3a", 0, 0, 0], ["As", "6c", 0, 0, 0.4272], ["Se", "6c", 0, 0, 0.1298], ["Se", "6c", 0, 0, 0.2848]], "relaxed_in": "r²SCAN+rVV10", "starting_structure": "a guess, made by putting other elements into a structure that a learned potential had relaxed, and scaling its cell"}, "ground_state": {"method": "r²SCAN+rVV10", "program": "dft", "energy_above_hull_meV_per_atom": 80, "magnetic_order": "none"}, "notes_on_the_results": {"notes": ["By Löwdin's projections, As's p orbital along the axis of Vzz holds 0.92 electrons, and the two across it 0.91 each on average. These counts move charge from anions to cations, so they compare only between sites with like neighbours, and to about 0.03 electron. In our tests an imbalance of under 0.2 electron followed the gradient poorly.", "The remaining notes are on the crystal's structure and ground state.", "In r²SCAN+rVV10, a gap as narrow as this crystal's is often half the real one, or less."]}, "run_times": {"this_property": ["r²SCAN+rVV10 single point with electric field gradients (7 atoms, 256 k-points): 12 s on 4 vCPUs (AMD EPYC).", "r²SCAN+rVV10 single point (7 atoms, 256 k-points): 11 s on 4 vCPUs (AMD EPYC).", "Together these used 92 vCPU-seconds."]}}